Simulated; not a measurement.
{"subject": "a clean grain boundary", "material": "Al (fcc)", "boundary": "Σ3 (22-1)/(001)[1-10] asymmetric tilt boundary", "method": "Plane-wave PAW DFT in our DFT code, at 0 K, without vibrations or spin–orbit coupling. The cell is a periodic bicrystal of 46 atoms, with two equivalent boundaries about 16 Å apart. r²SCAN relaxed its atoms (to 0.01 eV/Å, from a shaken start in place of the program's test for saddles) and its third vector, with the other two held at r²SCAN's bulk lattice. The boundary's energy is the bicrystal's excess over the perfect crystal, on the same k-points in the plane. The work of separation is the energy to part one boundary into two faces in the same repeat, so it has no plastic work and no larger reconstruction. The faces are as the cut leaves them, and may keep part of the boundary. r²SCAN relaxed the faces on a coarser mesh, and their energy is on the bicrystal's. The values in PBEsol and RPBE are single points on r²SCAN's structures, scaled evenly to each method's own bulk volume. The bicrystal's mesh has 180 k-points, a Gaussian smearing of 0.15 eV is extrapolated to none, and the smooth cutoff's middle is 450 eV in r²SCAN, 450 eV in PBEsol and 450 eV in RPBE. The search for lower electronic states was on for these energies.", "search": "Potentials only proposed the structures. 603 trials, many with annealing, varied the grains' slide and the boundary's number of atoms, in repeats of up to 3 coincidence cells. Most ran on the learned potential NEP89, and the learned potential PET-MAD ranked the best. The first two searches, which were independent, ended on the same energy. r²SCAN relaxed 2 candidates, and this is the lowest that ended soundly, or the simplest within 0.003 J/m² plus 0.7% of it. The cut is the weakest that the potential found among 21 flat and wavy ones, with the two weakest compared in r²SCAN.", "lab_check": "This sort missed its lab check, of clean boundaries in metals. The median of three of our higher-energy boundaries stood for a polycrystal. The energies were measured hot, and ours are at 0 K. Works of separation are unchecked.", "our_tests": "These are of samples from all our crystals. Of 62 boundaries searched again, about three times as long and from other seeds, 4 fell by 3 to 5% in energy and no other by over 1%. In 30, grains 1.7 times as thick changed the energy by 1.3% on average (at most 6.5%), and the excess volume by 0.03 Å (10% of its mean). Relaxing 13 again, with no symmetry and the program's own tolerances and test for saddles, left 12 within 0.5%, while one grain of the other transformed. On six, VASP's r²SCAN was within 3% of our DFT code's in the work of separation, and in the energy within 4%, or 0.003 J/m² for a twin of 0.02.", "geometry": {"disorientation_deg": 60.0, "lower_grain's_directions": {"x": "[1-10]", "y": "[-1-1-4]"}, "r²SCAN_lattice_constants_A": [3.995, 3.995, 3.995], "in_series": ["the misorientation of the (111) twin, on other planes through [1-10], at 54.7° (the plane's inclination to (111))"]}, "boundary_energy_J_m2": {"r²SCAN": 0.469, "PBEsol": 0.38, "RPBE": 0.339}, "work_of_separation_J_m2": {"r²SCAN": 1.67, "PBEsol": 1.82, "RPBE": 1.38}, "agreement": "The methods agree on the sign of the boundary's energy, and span 28% of r²SCAN's value. The methods agree on the sign of the work of separation, and span 26% of r²SCAN's value.", "r²SCAN_form": {"about": "A bond joins atoms within 3.41 Å. An atom is disturbed if its nearest shells, of twelve or more atoms, lie, as a root mean square, over a tenth of the shortest bond from their places in either grain. A hole's radius is the distance from its middle to the nearest nucleus. Counts are for one boundary.", "excess_volume_A3_per_A2": 0.24, "repeat_in_coincidence_cells": 1, "repeat's_area_A2": 23.9, "the_boundary's_plane_is": "no mirror or glide plane", "disturbed_atoms_per_nm2": 29.2, "net_bonds_missing_per_nm2": 8.4, "bonds_cut_in_separation_per_nm2": 41.8, "shortest_distances_A": {"bicrystal": {"Al–Al": 2.71}, "bulk": {"Al–Al": 2.82}}, "roomiest_hole's_radius_A": {"bicrystal": 2.12, "bulk": 2.0}}, "r²SCAN_sites": {"about": "The 10 most disturbed of the boundary's unlike sites, and then the bulk's.", "columns": ["element", "height_over_the_boundary_A", "in_each_repeat", "bonds", "shortest_bond_A", "mean_bond_A", "voronoi_volume_A3"], "rows": [["Al", 1.36, 1, 11, 2.74, 2.83, 16.7], ["Al", -0.89, 1, 11, 2.73, 2.81, 16.4], ["Al", 1.58, 1, 11, 2.71, 2.78, 15.8], ["Al", -0.37, 1, 11, 2.71, 2.77, 15.6], ["Al", -1.03, 1, 13, 2.82, 2.98, 18.0], ["Al", -2.22, 1, 11, 2.72, 2.81, 16.2], ["Al", 1.23, 1, 12, 2.74, 2.92, 17.3], ["Al", -3.42, 1, 12, 2.73, 2.88, 16.8], ["Al", -4.17, 1, 12, 2.75, 2.84, 16.0], ["Al", 3.38, 1, 12, 2.75, 2.84, 16.2], ["Al", "bulk", null, 12, 2.82, 2.82, 15.9]]}, "r²SCAN_structure": {"about": "The relaxed bicrystal, in Cartesian Å. One boundary lies at z = 15.55, and the other at about -3.", "cell": [[2.825, 0.0, 0.0], [0.0, 8.474, 0.0], [0.0, 2.189, 31.104]], "atoms": ["Al 2.12 1.18 0.14", "Al 0.71 7.23 0.67", "Al 2.12 4.97 1.42", "Al 0.71 2.60 2.09", "Al 2.12 0.21 2.73", "Al 0.71 6.36 3.41", "Al 2.12 4.00 4.07", "Al 0.71 1.64 4.73", "Al 2.12 7.77 5.40", "Al 0.71 5.41 6.07", "Al 2.12 3.06 6.73", "Al 0.71 0.70 7.40", "Al 2.12 6.83 8.07", "Al 0.71 4.47 8.73", "Al 2.12 2.11 9.39", "Al 0.71 8.26 10.07", "Al 2.12 5.88 10.71", "Al 0.71 3.50 11.38", "Al 2.12 1.25 12.13", "Al 0.71 7.29 12.66", "Al 2.12 4.83 13.34", "Al 0.71 2.70 14.52", "Al 2.12 8.69 14.66", "Al 0.71 6.26 15.18", "Al 2.12 4.51 16.78", "Al 2.12 1.78 16.91", "Al 2.12 7.50 17.13", "Al 0.71 3.21 18.91", "Al 0.71 5.97 18.93", "Al 0.71 8.90 19.01", "Al 2.12 7.43 20.94", "Al 2.12 4.61 20.95", "Al 2.12 1.82 20.97", "Al 0.71 8.84 22.93", "Al 0.71 6.05 22.95", "Al 0.71 3.23 22.97", "Al 2.12 1.76 24.89", "Al 2.12 4.69 24.97", "Al 2.12 7.46 25.00", "Al 0.71 3.17 26.77", "Al 0.71 8.88 26.99", "Al 0.71 6.15 27.12", "Al 2.12 4.41 28.72", "Al 0.71 10.45 29.24", "Al 2.12 7.97 29.38", "Al 0.71 5.84 30.57"]}, "run_times": ["search for the boundary's low forms, on the learned potential NEP89 (in LAMMPS) and the learned potential PET-MAD, 2 runs: 388 to 566 s each on 16 vCPUs (AMD EPYC).", "r²SCAN relaxation of the bulk, in our DFT code (1 atoms): 8 s on 16 vCPUs (AMD EPYC).", "r²SCAN relaxation of one form of the boundary, with single points of it and of the perfect crystal, in our DFT code, 2 runs (46 to 47 atoms): 122 to 188 s each on 16 vCPUs (Intel Xeon).", "r²SCAN single points of the bicrystal and the perfect crystal, in our DFT code (23 atoms): 265 s on 16 vCPUs (AMD EPYC).", "search for the weakest cut, on the learned potential PET-MAD (46 atoms): 38 s on 16 vCPUs (Intel Xeon).", "r²SCAN relaxation and single point of the cleaved cell, in our DFT code, 2 runs (46 atoms): 73 to 175 s each on 16 vCPUs (AMD EPYC, Intel Xeon).", "PBEsol relaxation of the bulk, in our DFT code (1 atoms): 8 s on 16 vCPUs (AMD EPYC).", "PBEsol single points of the bicrystal and the perfect crystal, in our DFT code (23 atoms): 139 s on 16 vCPUs (AMD EPYC).", "PBEsol single point of the cleaved cell, in our DFT code (46 atoms): 54 s on 16 vCPUs (AMD EPYC).", "RPBE relaxation of the bulk, in our DFT code (1 atoms): 9 s on 16 vCPUs (AMD EPYC).", "RPBE single points of the bicrystal and the perfect crystal, in our DFT code (23 atoms): 88 s on 16 vCPUs (AMD EPYC).", "RPBE single point of the cleaved cell, in our DFT code (46 atoms): 57 s on 16 vCPUs (AMD EPYC)."]}